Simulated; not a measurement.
{"formula": "ZnV2O6", "space_group": "C2/m", "property": "point defect", "of": {"defect": "Cl on O's site", "site": ["O", "4i", 0.3458, 0, 0.8888]}, "method": {"name": "HSE06 supercell at one k-point, with the atoms relaxed from where r²SCAN left them after a search in PBEsol, and corrected for its size, with r²SCAN's changes of energy in a larger supercell of 144 atoms", "program": "VASP 6.6.1, with our DFT code for the band gap and the permittivities, and pydefect 0.10.1 for the correction", "known_error": "Twenty donors' levels were 0.13 eV from measured ones on average, but the eight deeper than 0.1 eV were 0.3 off and the worst 1.2; those tests had no larger supercell and no relaxation in the hybrid."}, "notes": ["Only the nearest neighbours are listed, so longer bonds may be left out. An element's sites are numbered in the order in which the structure lists them.", "In such a compound of V, HSE06's gap may be too wide as well as too narrow, and the levels' depths err with it.", "The remaining notes are on the crystal's structure and ground state.", "A measured crystal that otherwise matches it is reported with a distortion to a lower symmetry, which the calculated one lacks.", "In our tests on thirteen oxides of pentavalent V, the gap in r²SCAN was from 13% narrower than the measured one to 30% wider, and more often wider."], "caution": "Some of these results are doubtful; see the notes after them.", "values": {"host_band_gap_eV": 3.99, "stable_charges": [1, 0], "transition_levels": [{"charges": "+1/0", "above_valence_band_eV": 2.11, "below_conduction_band_eV": 1.88}], "capture_of_a_carrier": {"charge_before": 0, "captures": "hole", "zero_phonon_line_eV": 2.11, "relaxation_energy_eV": 0.84, "mean_phonon_energy_meV": 87, "huang_rhys_factor": 9.7, "classical_barrier_to_nonradiative_capture_eV": 0.47, "emission_peak_if_radiative_eV": 1.27, "emission_width_at_300_K_eV": 0.66}}, "structure": {"cell": {"a": 9.265, "b": 3.478, "c": 6.632, "beta": 110.34}, "sites": [["Zn", "2a", 0, 0, 0], ["V", "4i", 0.1958, 0, 0.6607], ["O", "4i", 0.0379, 0, 0.7276], ["O", "4i", 0.3059, 0, 0.4325], ["O", "4i", 0.3458, 0, 0.8888]], "relaxed_in": "r²SCAN", "starting_structure": "a calculated one from the Materials Project"}, "ground_state": {"method": "r²SCAN", "program": "our DFT code", "energy_above_hull_meV_per_atom": 4, "magnetic_order": "none"}, "repeats": [{"of": "the study of a defect in HSE06", "report": ["Our DFT code repeated one HSE06 run for each charge that counts, on the structure that was picked from VASP's runs, with its own PAW files. Counting from the valence-band top, it has (+1/0) at 2.20 eV (2.11 eV). The defect's emission peaks at 1.30 eV (1.27 eV). The band is 0.68 eV wide (0.66 eV) at 300 K, but that keeps the phonons' energy from VASP's forces. The light is that of the transition that was picked from VASP's levels, and its relaxation is 0.90 eV (0.84 eV). VASP's values are in brackets. The relaxations, the gap, the step from the supercell's k-point to the true valence-band top and the permittivity weren't repeated. Our DFT code's orbitals weren't examined, so VASP's runs decide which states count. The larger supercell wasn't repeated, so our DFT code's energies are the first one's, with the changes that VASP found in the larger. Only the reported site was repeated, and not the comparison of the sites.", "VASP finds no acceptor level, and the states that our DFT code repeated give none.", "The repeat doesn't remove any doubt that the notes give."], "run_times": {"this_calculation": ["Our DFT code, HSE06 single point, 4 runs (72 atoms, 1 k-point): from 45 s (charged cell) to 1.9 min (spin-polarised) on 16 vCPUs (AMD EPYC), summing to 4.4 min.", "pydefect, finite-size charge corrections, 2 runs: 2 to 3 s each on 4 vCPUs (AMD EPYC).", "Our DFT code, r²SCAN single point with band energies (9 atoms, 240 k-points, bands at 26 k-points): 12 s on 4 vCPUs (AMD EPYC).", "Together these used 72 vCPU-minutes."]}}], "notes_on_the_results": {"notes": ["Charges from +1 to −1 were calculated, in a supercell of 72 atoms whose images lie 9.6 Å apart. There, at one mean-value k-point, away from Γ, VASP relaxed 24 defect structures with PBEsol, and then, with r²SCAN, the best at each charge that the defect held. A relaxation stops, often at its first step in the second functional, once it is predicted to gain under 4 meV more in the first or 8 meV in the second, and that gain is counted. One that runs out of steps may have up to 50 meV left. The size correction (after Kumagai and Oba) uses a static permittivity of 10 to 27 by axis. Each of three sites of O had its own search through the charges. The numbers here are for the site O3, on which the defect costs least in r²SCAN, to within 0.05 eV, at a charge of 0.", "VASP then relaxed the perfect cell and three of the defect's structures in HSE06, on the same lattice. The perfect cell's atoms moved by up to 0.04 Å, which gained 0.35 eV, and the defect's structures were given the same moves beforehand. The valence-band top is the perfect cell's highest level, moved by r²SCAN's step from its k-point to the true top. The gap of 3.99 eV is HSE06's by our DFT code on r²SCAN's structure, plus the 0.17 eV by which relaxing widened it at the cell's k-point.", "With r²SCAN, VASP also relaxed the states that are stable or nearly so in a larger supercell, of 144 atoms whose images lie 12.6 Å apart, and corrected them likewise. That changed their energies by +0.02 eV at +1 and −0.01 eV at 0. HSE06 wasn't run in that cell, and its energies at those charges are given the same changes.", "As the Fermi level rises through the gap, the defect's charge goes from +1 to 0. (+1/0) lies 2.11 eV above the valence-band top and 1.88 eV below the conduction-band bottom. No negative state was found to be stable in the gap.", "Counting from the valence-band top, the study from r²SCAN's energies, in HSE06's gap of 3.82 eV on r²SCAN's structure, has (+1/0) at 2.38 eV.", "At a charge of +1, it has 2 Zn at 2.36 to 2.40 Å, 1 V at 2.39 Å and 4 O at 2.79 to 2.85 Å, where O had 1 V at 1.64 Å, 2 Zn at 2.21 Å and 4 O at 2.64 to 2.73 Å. At a charge of 0, with one unpaired electron and 81% of the atoms' spin on one V, it has 1 V at 2.33 Å, 2 Zn at 2.38 Å and 1 O at 2.84 Å, where O had 1 V at 1.64 Å, 2 Zn at 2.21 Å and 1 O at 2.73 Å.", "The defect's own relaxation in HSE06 gained 0.03 eV at +1 and 0.18 eV at 0.", "At a charge of 0 the defect can capture a hole from the valence-band top, which frees 2.11 eV. The atoms then move, by 1.6 amu^½ Å in mass-weighted distance, and give 0.84 eV to phonons, so the emission peaks at 1.27 eV. Of that relaxation, 0.28 eV is the correction for the cell's size, mostly for the ions' polarisation beyond it. The motion and its forces are only those within the cell. By the forces that set off that motion, the phonons' mean energy is 87 meV, and so the Huang–Rhys factor is 9.7. That makes the band 0.64 eV wide at half its height in the cold, and 0.66 eV at 300 K. The two states' parabolas cross 0.47 eV up, which is the classical barrier to capture without light. Any error in HSE06's gap passes into these energies. Stiff modes rule the phonons' mean energy, so the Huang–Rhys factor is a lower bound. In our one test, HSE06 put the emission of C in GaN 0.6 eV too low.", "At a charge of −1 the extra electrons spread widely from each of the search's usual starting structures that settled in PBEsol, whose conduction band lies too low. So three distorted starting structures were relaxed again at a k-point where that band lies 0.10 eV higher. None gave a settled structure with those electrons localised in the gap. A DX centre isn't ruled out.", "The levels on the other sites are only for information, and are from r²SCAN's energies in the first supercell, counted from HSE06's valence-band top. On O1 it costs 0.79 eV more in mid-gap, and has (+1/0) at 2.30 eV. On O2 it costs 2.00 eV more in mid-gap, and has (+1/0) at 3.20 eV."]}, "run_times": {"this_property": ["Our DFT code, r²SCAN single point (9 atoms, 108 k-points): 6 s on 4 vCPUs (AMD EPYC).", "Our DFT code, HSE06 single point with band energies (9 atoms, 108 k-points, bands at 6 k-points): 59 s on 16 vCPUs (AMD EPYC).", "Our DFT code, r²SCAN single point with band energies (9 atoms, 240 k-points, bands at 4 k-points): 9 s on 4 vCPUs (AMD EPYC).", "Our DFT code, r²SCAN DFPT Γ-point phonons, permittivity and Born charges with their ground state (9 atoms, 144 k-points, further k-points of its own for the field's response): 16 s on 16 vCPUs (AMD EPYC).", "pydefect, finite-size charge corrections, 32 runs: 2 to 3 s each on 4 vCPUs, summing to 70 s.", "Its runs, timed or not, include those on the perfect crystal, and the semilocal search for the defect's structures."]}}